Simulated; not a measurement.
{"formula": "ScPd5Au6", "space_group": "Immm", "property": "Mössbauer parameters", "of": {"nucleus": "197Au"}, "method": {"name": "r²SCAN", "program": "dft", "known_error": "Those of linear gold(I) were 11 to 38% too small, and those of square-planar gold(III) up to 1.9 mm/s off, most of all where the measured one is near zero."}, "notes": ["Spin–orbit coupling is left out, which can move the gradients at and beside Au. In our tests it moved some heavy elements' by next to nothing, and Bi's in Bi₂Se₃ by over half."], "values": {"sites": {"Au1": {"isomer_shift_mm_per_s": null, "quadrupole_splitting_mm_per_s": -0.68, "Vzz_1e21_V_per_m2": -5.89, "asymmetry": 0.77, "Vzz_axis": "along c"}, "Au2": {"isomer_shift_mm_per_s": null, "quadrupole_splitting_mm_per_s": 0.99, "Vzz_1e21_V_per_m2": 9.36, "asymmetry": 0.04, "Vzz_axis": "along its bonds to Pd and Sc"}}}, "structure": {"cell": {"a": 4.049, "b": 8.011, "c": 12.17}, "sites": [["Sc", "2a", 0, 0, 0], ["Pd", "2d", 0.5, 0, 0.5], ["Pd", "4i", 0, 0, 0.3309], ["Pd", "4j", 0.5, 0, 0.1583], ["Au", "4h", 0, 0.2421, 0.5], ["Au", "8l", 0, 0.2534, 0.1677]], "relaxed_in": "r²SCAN", "starting_structure": "a calculated one from the Alexandria database"}, "ground_state": {"method": "r²SCAN", "program": "dft", "energy_above_hull_meV_per_atom": 26, "magnetic_order": "none"}, "notes_on_the_results": {"notes": ["The parameters are for atoms at rest. Velocities are for the γ ray of 77.3 keV. The splitting has the sign of eQVzz, for the ground level's tabulated quadrupole moment Q of +547 mb (Stone, IAEA, INDC(NDS)-0833, 2021). A site's number counts its element's sites in the structure's order.", "At Au1 the isomer shift comes out as +1.67 mm/s.", "At Au2 the isomer shift comes out as +1.05 mm/s.", "By Löwdin's projections in the DFT code, Au1's d orbitals hold 9.69 electrons, and dxy + dx²−y² − (dxz + dyz)/2 − dz² is −0.01, with z along the axis of Vzz; Au2's d orbitals hold 9.70 electrons, and dxy + dx²−y² − (dxz + dyz)/2 − dz² is +0.03, with z along the axis of Vzz. These counts move charge from anions to cations, so they compare only between sites with like neighbours, and to about 0.03 electron. A positive imbalance makes Vzz more positive, but uneven p orbitals, which aren't counted, often outweigh it.", "The isomer shift is against a source in Pt, from the density at the nucleus by a straight line that is fitted to the measured shifts of 12 sites. It misses those by nearly a fifth of their range, so the shift isn't given as a value."]}, "run_times": {"this_property": ["r²SCAN single point with electric field gradients (12 atoms, 1,080 k-points): 4.2 min on 4 vCPUs (Intel Xeon).", "r²SCAN single point with electric field gradients on a coarser k-mesh as a check (12 atoms, 432 k-points): 76 s on 4 vCPUs (Intel Xeon).", "r²SCAN single point (12 atoms, 432 k-points): 52 s on 4 vCPUs (AMD EPYC).", "Together these used 25 vCPU-minutes."]}}